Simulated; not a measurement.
{"material": "amorphous Si₆₇C₃₃ at 2.352 g/cm³", "nominal_atomic_percent": {"C": 33.0, "Si": 67.0}, "how_its_cells_were_made": "Learned potentials (NEPs) cooled 6 melts of about 100 atoms (starting temperature 3100 to 3300 K) at 7.1 to 110 K/ps, at the stated density. Of several coolings of each, the amorphous one of lowest energy was annealed by the learned potential PET-MAD. The amorphous ones were 6 from the NEP fitted to PBEsol. VASP, in r²SCAN+rVV10 without spin, then relaxed each glass's atoms at 0 K. Springs hindered gas molecules from forming while it was hot. The density is an input. So fast a quench leaves far more dangling bonds than a real film has, and the composition may really crystallise or unmix.", "cell": "Number 5 of 6. One cell's values scatter about the glass's.", "atoms_in_the_cell": {"C": 33, "Si": 67}, "structure": {"method": "A learned potential's quench, last relaxed in r²SCAN+rVV10 by our DFT code.", "cubic_cell_side_angstrom": 11.716, "positions_angstrom": {"C": [[10.37, 5.86, 6.72], [10.11, 11.04, 9.93], [0.7, 8.08, 5.25], [5.07, 8.52, 1.6], [5.5, 0.1, 7.66], [6.76, 1.05, 2.02], [6.5, 1.12, 10.56], [7.6, 7.14, 7.43], [7.72, 9.78, 6.16], [7.84, 4.08, 7.38], [7.52, 10.07, 9.04], [8.14, 4.97, 4.52], [7.57, 10.31, 0.28], [8.88, 5.37, 9.5], [8.25, 0.89, 7.73], [5.28, 5.23, 6.33], [10.19, 8.73, 7.71], [4.88, 10.52, 3.62], [10.3, 2.5, 8.76], [7.42, 5.84, 0.29], [5.27, 8.18, 7.52], [6.22, 7.54, 4.54], [7.6, 9.92, 3.21], [4.38, 11.51, 0.58], [9.59, 7.95, 4.57], [11.19, 5.3, 3.96], [6.51, 7.85, 10.52], [9.57, 8.17, 10.68], [7.14, 0.77, 4.96], [5.7, 5.29, 9.39], [11.33, 11.68, 7.53], [9.96, 11.37, 4.52], [9.88, 2.73, 5.62]], "Si": [[4.36, 1.2, 6.47], [9.82, 0.62, 8.69], [8.71, 9.96, 10.49], [5.95, 9.02, 9.17], [11.52, 11.6, 5.62], [0.06, 2.3, 5.67], [8.93, 1.29, 4.62], [3.71, 10.68, 5.18], [6.55, 11.5, 3.46], [1.69, 2.48, 1.33], [6.83, 4.22, 5.8], [4.29, 6.71, 1.14], [0.27, 4.28, 0.23], [9.9, 4.69, 5.24], [2.35, 4.32, 2.78], [6.63, 8.67, 0.49], [5.84, 6.4, 7.79], [0.58, 0.35, 1.42], [8.5, 4.0, 2.85], [0.93, 0.51, 10.64], [6.35, 0.09, 0.4], [4.76, 6.28, 4.82], [0.27, 1.69, 8.13], [7.32, 4.27, 9.2], [7.13, 11.52, 6.53], [0.44, 7.97, 1.74], [3.94, 1.69, 0.94], [5.9, 2.19, 4.96], [6.92, 0.25, 8.92], [8.99, 2.62, 7.34], [4.63, 4.96, 2.8], [3.93, 3.94, 7.07], [8.28, 6.81, 10.55], [1.82, 6.07, 1.18], [8.0, 6.83, 4.01], [11.02, 7.93, 9.31], [10.63, 4.64, 2.26], [9.98, 8.18, 0.84], [7.35, 4.1, 0.84], [2.39, 7.35, 5.89], [8.38, 9.0, 7.73], [0.99, 4.35, 4.7], [4.29, 10.65, 8.67], [4.75, 2.05, 10.46], [5.49, 2.46, 2.56], [11.65, 5.61, 8.14], [11.32, 7.28, 3.85], [3.37, 0.05, 10.57], [8.77, 5.76, 7.66], [10.19, 0.06, 2.57], [11.1, 10.16, 8.61], [3.71, 9.06, 6.95], [1.32, 9.96, 4.73], [4.02, 10.17, 1.89], [6.62, 8.24, 6.21], [8.83, 9.75, 4.63], [10.63, 7.71, 6.22], [5.94, 8.92, 3.3], [4.21, 4.06, 9.37], [5.78, 6.25, 11.03], [10.5, 4.2, 9.7], [8.73, 10.1, 1.73], [7.6, 2.62, 10.83], [1.9, 5.21, 6.73], [1.62, 10.03, 2.3], [8.04, 7.05, 1.61], [8.54, 1.73, 2.32]]}}, "density": {"method": "It's an input.", "g_per_cm3": 2.35}, "pressure": {"method": "The static pressure at that density, in r²SCAN+rVV10 by our DFT code.", "known_error": "It was within 1.5 GPa of VASP's in 19 films. It depends on the quench, and isn't a prediction of a deposited film's stress.", "gpa": -7.1}, "thermal_conductivity": {"method": "Calculated by the harmonic theory of Allen and Feldman, in r²SCAN+rVV10 without spin, by our plane-wave PAW DFT code. That relaxed the cell's atoms again at its volume, to 0.003 eV/Å, and found its force constants by perturbation theory, at 500 eV and the k-point (¼, ¼, ¼). They were interpolated to 4×4×4 wavevectors. The long-ranged forces of the Born charges are left out in this cell, where the filled and empty levels at that k-point, which may be a defect's, lie within 0.5 eV, and the levels there are smeared by 0.05 eV. A mode's diffusivity sums its couplings to the others by the heat flux, and we gave that sum's delta function a Gaussian's standard deviation of 1.3 meV, which is four spacings of the lower half of the modes. The modes have Bose–Einstein statistics, and the structure is frozen at every temperature. Anharmonicity, the long free paths of sound waves, any electrons' heat and a film's interfaces are left out.", "known_error": "It failed its check, and can read far too low. For 17 films of silicon nitride, silicon and carbon at room temperature, it gave a median 0.7 of the measured value, and 0.4 to 1.0 for eight in ten. It told them apart no better than one constant does. Hydrogenated silicon came out at a third of the measured value, and a bulk diamond-like carbon at under a tenth. Three carbon films read 0.8 to 1.5 at room temperature, and 0.4 to 0.9 at 100 K.", "cautions": ["Some of these results are doubtful; see the notes after them."], "at_300_k_w_per_m_k": 0.782, "along_x_y_and_z_at_300_k_w_per_m_k": [0.608, 0.91, 0.828], "by_temperature_w_per_m_k": {"100 K": 0.387, "150 K": 0.558, "200 K": 0.667, "250 K": 0.737, "300 K": 0.782, "400 K": 0.835, "500 K": 0.863, "600 K": 0.879}, "notes_on_the_results": {"cautions": ["In this cell, some interpolated modes away from Γ are imaginary, and are left out.", "In this cell, halving or doubling the Gaussian changes the value at 100 K by 19%."]}}, "notes_on_the_results": {"remarks": ["The cells that count have small voids, as 2% of their volume lies over 2.5 Å from any atom."]}, "run_times": ["r²SCAN+rVV10 relaxation, perturbation theory and Allen–Feldman sums in our DFT code (100 atoms): 613 s on 16 vCPUs (AMD EPYC)."]}